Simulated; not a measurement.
{"formula": "Tl7Ag36Te22", "space_group": "Fm-3m", "property": "vacancy", "of": {"defect": "Te vacancy", "site": ["Te", "48i", 0.5, 0.156, 0.156], "charge": 0}, "method": {"name": "r²SCAN+rVV10 supercell, relaxed in a fixed cell", "program": "dft", "known_error": "In 25 pure metals the vacancy's energy was 0.3 eV from the measured one on average and up to 1.1 eV off; no alloy or metallic compound was checked, and of magnetic compounds only two oxides, whose O vacancies were 0.3 and 0.9 eV too high."}, "notes": ["It is in a supercell of 65 atoms that repeats every 13.2 Å.", "An element's sites are numbered in the order in which the structure lists them.", "The values leave out spin–orbit coupling."], "caution": "Some of these results are doubtful; see the notes after them.", "structure": {"cell": {"a": 18.605}, "sites": [["Tl", "4a", 0, 0, 0], ["Tl", "24e", 0.2348, 0, 0], ["Ag", "48h", 0, 0.1941, 0.1941], ["Ag", "96k", 0.1318, 0.1318, 0.258], ["Te", "8c", 0.25, 0.25, 0.25], ["Te", "32f", 0.1088, 0.1088, 0.1088], ["Te", "48i", 0.5, 0.156, 0.156]], "relaxed_in": "r²SCAN+rVV10", "starting_structure": "a measured one from the Crystallography Open Database"}, "values": {"formation_energy_with_its_atom_put_in_its_element_eV": 1.58, "the_same_with_no_atom_moved_eV": 1.9, "element_as": "trigonal Te (space group P3_121)", "change_of_net_moment_muB": 0.0}, "ground_state": {"method": "r²SCAN+rVV10", "program": "dft", "energy_above_hull_meV_per_atom": 6, "magnetic_order": "none"}, "notes_on_the_results": {"notes": ["Of the sites that DFT relaxed, the cheapest is Te3.", "Relaxing moves the nearest atoms: 6 Ag by between 1.41 Å inwards and 0.36 Å outwards. The distances that shorten by 0.4 Å or more, to under 3.6 Å, are 1 Ag–Ag from 4.90 to 2.78 Å, 2 Ag–Ag from 4.16 to 2.93 Å and 1 Ag–Tl from 3.69 to 3.28 Å.", "A learned potential (PET-OMat) gave DFT its first guesses. It also pushed the atoms around this vacancy to look for other minima, and the lowest that it reached in that way led DFT to the form that counts. Such a search can miss a still lower one. Also relaxed: Te2, 0.16 eV higher (its largest move is Ag's 0.36 Å and its shortest new contact is Ag–Ag at 2.84 Å); Te3 from its first guess, 0.21 eV higher (its largest move is Ag's 0.17 Å); Te1, 0.47 eV higher (its largest move is Ag's 0.24 Å). That comparison is only on the relaxation's coarser k-points.", "The crystal lies above a mixture that has elemental Te, so Te's chemical potential in it may be above the element's, which would raise the energy by as much."]}, "run_times": {"this_property": ["The learned potential PET-OMat, relaxations of a supercell with a vacancy (64 atoms, 3 defect positions): 64 s on 16 vCPUs (AMD EPYC).", "r²SCAN+rVV10 relaxation in a fixed cell, 6 runs (2×2×2 k-mesh): from 33 s (64 atoms, 6 steps) to 68 s (65 atoms, 5 steps) on 16 vCPUs, summing to 4.8 min.", "r²SCAN+rVV10 single point, 16 runs: from 10 s (65 atoms, 2×2×2 k-mesh) to 3.7 min (64 atoms, 5×5×5 k-mesh) on 16 vCPUs, summing to 14 min.", "Together these used 5.4 vCPU-hours.", "Its runs, timed or not, include those on the perfect crystal, but not any shared ones behind its element's energy."]}}